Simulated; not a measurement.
{"formula": "GdN", "space_group": "Fm-3m", "property": "Bader charges", "method": {"name": "r²SCAN, with Bader's analysis of the density", "program": "our DFT code", "known_error": "In our tests on over 100 crystals, our DFT code's and VASP's mean charges of an element differed by 0.01 e in the median, and by about 0.3 e at most, in perchlorates, where our DFT code's match a calculation with all the electrons."}, "notes": ["A Bader charge is not an oxidation state: in a salt it's usually smaller, and in an alloy it also counts how the atoms share the space.", "Our own script averages the atoms' charges, and gives any maximum of the density on a bond between two like atoms of a non-metal or metalloid to those atoms.", "Electrons between the atoms, as in an electride, count as an atom's unless the density has a maximum there.", "The remaining notes are on the crystal's structure and ground state.", "r²SCAN can choose the wrong magnetic order in a metal."], "caution": "The crystal's structure or ground state is in some doubt; see the notes after the results.", "structure": {"cell": {"a": 4.974}, "sites": [["Gd", "4a", 0, 0, 0], ["N", "4b", 0.5, 0.5, 0.5]], "relaxed_in": "r²SCAN", "starting_structure": "a measured one from the Crystallography Open Database"}, "values": {"mean_charges_e": {"Gd": 1.84, "N": -1.84}, "mean_basin_volumes_Å3": {"Gd": 15.2, "N": 15.6}}, "ground_state": {"method": "r²SCAN", "program": "our DFT code", "energy_above_hull_meV_per_atom": 0, "magnetic_order": "ferromagnetic"}, "notes_on_the_results": {"notes": ["The remaining notes are on the crystal's structure and ground state.", "The gap depends on the magnetic order: on the k-points of the final runs in r²SCAN, an order with opposed spins at +10.4 meV per Gd has a gap of about 0.4 eV, where the given order has none.", "The ground state's bands, in r²SCAN, touch or overlap only slightly, and that functional can close a real gap."]}, "run_times": {"this_property": ["Our DFT code, r²SCAN single point with Bader charges (2 atoms, 8,192 k-points, spin-polarised): 20 s on 4 vCPUs (AMD EPYC)."]}}